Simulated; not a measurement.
{"formula": "LuFe2", "space_group": "Fd-3m", "property": "relaxed structure and ground state", "method": {"name": "r²SCAN", "program": "ABINIT 10.8.3", "in_general": "The crystal is relaxed with density functional theory in ABINIT, a plane-wave PAW code, using r²SCAN, a meta-GGA functional, with spin. DFT starts from a learned potential's guess (PET-MAD or PET-OMat) where that lies near the starting structure, and from the starting structure too where the guess goes far. A few collinear magnetic orders are tried wherever a moment survives, and the relaxation keeps the starting symmetry unless such an order lowers it. All this is at 0 K, for perfectly ordered crystals, without zero-point energy, spin–orbit coupling, a Hubbard U or long-range dispersion forces. ABINIT's PAW files are the JTH set, which was made with PBE.", "caveats": ["In our tests r²SCAN made most magnetic metals' net moments too large, a few by over half. A weak moment can be several times too large, and even a large one may not be real.", "r²SCAN puts the magnetic metals Cr, Fe and Co too low in energy beside many of their compounds, so one that has been made can seem unstable, most of all where that element is among its competing phases. In our tests, the formation energies of CoSb, Co₂P, Zr₂Co, HfCo₂, FeGe, FeSi and Cr₃Si lay about 0.1 to 0.2 eV per atom above measured ones, but those of Pt's alloys with Cr or Fe (CrPt₃, FePt, FePt₃ and Fe₃Pt) lay about as far below."]}, "notes": ["r²SCAN puts the magnetic metals Cr, Fe and Co too low in energy beside many of their compounds, so one that has been made can seem unstable, most of all where that element is among its competing phases. In our tests, the formation energies of CoSb, Co₂P, Zr₂Co, HfCo₂, FeGe, FeSi and Cr₃Si lay about 0.1 to 0.2 eV per atom above measured ones, but those of Pt's alloys with Cr or Fe (CrPt₃, FePt, FePt₃ and Fe₃Pt) lay about as far below.", "In our tests r²SCAN made most magnetic metals' net moments too large, a few by over half. A weak moment can be several times too large, and even a large one may not be real."], "values": {"volume_Å3_per_atom": 15.7, "density_g_per_cm3": 10.11, "formation_energy_eV_per_atom": -0.057, "band_gap_eV": 0.0, "magnetic_order": "ferromagnetic", "net_spin_moment_μB_per_formula_unit": 3.68, "largest_atomic_spin_moment_μB": 2.51}, "structure": {"origin_choice": 2, "cell": {"a": 7.223}, "sites": [["Lu", "8a", 0.125, 0.125, 0.125], ["Fe", "16d", 0.5, 0.5, 0.5]], "relaxed_in": "r²SCAN", "starting_structure": "a calculated one from the Materials Project", "before_relaxation": {"space_group": "Fd-3m", "origin_choice": 2, "cell": {"a": 7.204}, "sites": [["Lu", "8a", 0.125, 0.125, 0.125], ["Fe", "16d", 0.5, 0.5, 0.5]]}}, "notes_on_the_results": {"notes": ["Relaxed LuFe₂: space group Fd-3m, 6 atoms in the primitive cell, 15.70 Å³ per atom, 10.11 g/cm³", "Neighbours: Lu has 12 Fe at 2.99 Å and 4 Lu at 3.13 Å. Fe has 6 Fe at 2.55 Å and 6 Lu at 2.99 Å [icosahedron].", "Formation energy: −0.057 eV per atom, from hcp Lu (space group P6_3/mmc) and ferromagnetic bcc Fe (space group Im-3m).", "Magnetism: ferromagnetic, with a net moment of 3.68 μB per formula unit (μ₀M = 0.910 T). The moments within atomic spheres, whose radii are about 0.4 of each atom's shortest bond and so grow with it, are Lu −0.48, Fe 2.51 μB. The opposed moments on Lu are too small to count in the order's name, and over 0.5 μB they would make it ferrimagnetic.", "This is the lowest state found from seven collinear starts. On the structure relaxed from parallel spins, rougher runs with fewer k-points give the states these energies in meV per Fe, by the share of Fe–Fe pairs that are opposed: parallel, 0; 1/4 at 2.56 Å and half at 4.43 Å, +111; 1/3 at 2.56 Å and 2/3 at 4.43 Å, +146; 2/3 at 2.56 Å and 1/3 at 4.43 Å, +291. With each relaxed and with the full k-points, the best other state lies 86 meV per Fe higher. The list leaves out further states, from +325 up.", "Band gap (r²SCAN): none, so it is a metal. The density of states at the Fermi level, averaged over about 0.1 eV, is 0.94 per eV per atom. Its spin polarisation is 73%, in favour of the minority spin."]}, "run_times": {"this_calculation": ["ABINIT, r²SCAN single point, 10 runs: from 83 s (6 atoms, 6×6×6 k-mesh, light settings) to 3.2 h (12 atoms, 256 k-points, spin-polarised) on 16 vCPUs, summing to 6.3 h.", "The learned potential PET-OMat, finite-difference Hessian to precondition DFT's relaxation, 4 runs: from 10 s (12 atoms) to 16 s (6 atoms) on 4 vCPUs (Intel Xeon), summing to 53 s.", "ABINIT, r²SCAN relaxation, 4 runs (spin-polarised): from 9.4 min (6 atoms, 6×6×6 k-mesh, 3 steps) to 3.3 h (12 atoms, 108 k-points, 5 steps) on 16 vCPUs, summing to 5.3 h.", "ABINIT, r²SCAN single point with band energies (6 atoms, 8×8×8 k-mesh, bands at 68 k-points, spin-polarised): 5.4 min on 16 vCPUs (Intel Xeon).", "Together these used 187 vCPU-hours."]}}